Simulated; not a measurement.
{"formula": "Mg2RhGa6", "space_group": "P-3m1", "property": "electric field gradients and quadrupole couplings", "method": {"name": "r²SCAN", "program": "dft", "known_error": "In our tests on 74 crystals, 83 quadrupole couplings of various elements lay typically 10% from the measured ones, and within 25% four times in five, though small ones can be far off."}, "notes": ["The gradients are for atoms at rest. Vzz is the tensor's principal value of largest size. A coupling is the size of eQVzz/h, for the isotope's tabulated quadrupole moment Q (Stone, IAEA, INDC(NDS)-0833, 2021)."], "caution": "Some of these results are doubtful; see the notes after them.", "structure": {"cell": {"a": 5.333, "c": 6.257}, "sites": [["Mg", "2d", "1/3", "2/3", 0.0779], ["Rh", "1a", 0, 0, 0], ["Ga", "6i", 0.1692, 0.8308, 0.6722]], "relaxed_in": "r²SCAN", "starting_structure": "a calculated one from the Alexandria database"}, "values": {"sites": {"Mg": {"Vzz_1e21_V_per_m2": 1.19, "asymmetry": 0.0, "isotope": "25Mg", "quadrupole_coupling_size_MHz": 5.7, "highest_NQR_line_MHz": 1.71}, "Rh": {"Vzz_1e21_V_per_m2": -3.64, "asymmetry": 0.0}, "Ga": {"Vzz_1e21_V_per_m2": -4.9, "asymmetry": 0.57, "Vzz_axis": "at 27° to its shortest bond (to Rh)", "isotope": "69Ga", "quadrupole_coupling_size_MHz": 20.3, "highest_NQR_line_MHz": 10.7}}}, "ground_state": {"method": "r²SCAN", "program": "dft", "energy_above_hull_meV_per_atom": 61, "magnetic_order": "none"}, "notes_on_the_results": {"notes": ["By Löwdin's projections, Ga's p orbital along the axis of Vzz holds 0.88 electrons, and the two across it 0.73 each on average. These counts move charge from anions to cations, so they compare only between sites with like neighbours, and to about 0.03 electron. In our tests an imbalance of under 0.2 electron followed the gradient poorly.", "At Mg and Rh, a coarser mesh of k-points may change the gradient by up to a quarter, or by 0.04 × 10²¹ V/m² where it is small."]}, "run_times": {"this_property": ["r²SCAN single point with electric field gradients, 2 runs (9 atoms): 8 s (1,152 k-points) and 16 s (3,159 k-points) on 16 vCPUs (AMD EPYC).", "r²SCAN single point (9 atoms, 800 k-points): 17 s on 4 vCPUs (AMD EPYC).", "Together these used 7.5 vCPU-minutes."]}}